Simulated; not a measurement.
{"formula": "AgIn4AlTe8", "space_group": "P-42m", "property": "lattice thermal conductivity", "of": {"temperature_K": 600}, "method": {"name": "the phonons' Boltzmann equation with three-phonon, four-phonon and isotope scattering, and wave-like tunnelling between branches, on forces from r²SCAN+rVV10", "program": "The DFT code, phono3py 4.13 and FourPhonon 1.3, with our own scripts for the force constants", "known_error": "In our test of r²SCAN near 300 K on 7 crystals with such strongly damped phonons, it was typically a factor of 1.4 from the measured value, and mostly too low."}, "notes": ["In and Al are ordered here on sites with like surroundings, over which a real sample may mix them at random. The conductivity is the ordered model's. Scattering by disorder is left out, so the disordered alloy's may be several times lower, above all where it mixes unlike masses.", "The conductivity is a mean over directions, for the perfect lattice as it is at 0 K, whether or not that survives to this temperature.", "The force constants were fitted to the forces in 100 randomly displaced supercells, with Born charges found by perturbation theory with r²SCAN.", "The strongest bonds set the cubic forces' share, which says little of a loosely held atom.", "The carriers' medians are weighted by the heat that each mode carries, and that of the free path needn't be the product of the other two. These medians follow whichever modes still carry the heat, so more scattering can raise them.", "Branches are counted from the lowest at each wavevector.", "The phonons' mesh has 605 wavevectors, and a listed mode's share of the heat is that of all its equivalent wavevectors together. The modes nearest Γ also stand for the longer waves that the mesh misses, so their shares, and those of the lowest frequencies, depend on the mesh. The four-phonon rates are sampled at random, so the lifetime and share of a mode that is scattered mostly that way can be far off.", "Tunnelling between branches is in the conductivity, and is left out of the shares of the heat and of the medians.", "An element's sites are numbered in the order in which the structure lists them.", "Wavevectors q are in the reciprocal axes of the conventional cell.", "The values leave out spin–orbit coupling.", "The remaining notes are on the crystal's structure and ground state.", "r²SCAN+rVV10 puts Cu's and Ag's filled d levels too high, so such a compound's gap is typically 0.6 to 1.1 eV too narrow, and can close.", "With spin–orbit coupling a gap in r²SCAN+rVV10 is usually too narrow, so it needn't be nearer the real one than the gap without."], "caution": "Some of these results are doubtful; see the notes after them.", "structure": {"cell": {"a": 6.226, "c": 12.391}, "sites": [["Ag", "1a", 0, 0, 0], ["In", "4m", 0, 0.5, 0.2494], ["Al", "1b", 0.5, 0.5, 0.5], ["Te", "4n", 0.2373, 0.2373, 0.3963], ["Te", "4n", 0.2709, 0.2709, 0.8852]], "relaxed_in": "r²SCAN+rVV10", "starting_structure": "a calculated one, made by putting other elements into a structure from the Materials Project or the Crystallography Open Database and relaxing it with the learned potential PET-OMat"}, "values": {"conductivity_W_per_m_K": 0.81, "conductivity_by_axis_W_per_m_K": {"a": 0.94, "b": 0.94, "c": 0.53}, "isotopically_pure_conductivity_W_per_m_K": 0.81, "conductivity_in_100_nm_grains_W_per_m_K": 0.63, "conductivity_by_axis_within_one_100_nm_grain_W_per_m_K": {"a": 0.76, "b": 0.76, "c": 0.39}, "frequency_below_which_heat_is_carried_in_100_nm_grains_cm-1": {"50%": 28, "90%": 56}, "percent_of_heat_by_the_lowest_three_branches_in_100_nm_grains": 58, "lattice_thermal_diffusivity_mm2_per_s": 0.67, "isochoric_heat_capacity_MJ_per_m3_K": 1.2, "heat_carriers": {"median_free_path_nm": 14, "median_speed_km_per_s": 1.3, "median_lifetime_ps": 11, "percent_of_heat_capacity_that_carries_half_the_heat": 0.97}, "frequency_below_which_heat_is_carried_cm-1": {"50%": 23, "90%": 53}, "percent_of_heat_by_frequency_cm-1": {"0 to 10": 15, "10 to 20": 24, "20 to 30": 26, "30 to 40": 15, "40 to 50": 9, "50 to 60": 6, "60 to 70": 2, "over 70": 3}, "percent_of_heat_by_branch": {"1": 26, "2": 23, "3": 18, "4": 6, "5": 4, "6": 3, "7 to 42": 20}, "modes_that_carry_the_most_heat": [{"branch": 3, "at": "q = (1/11, 0, 0)", "equivalent_wavevectors": 4, "frequency_cm-1": 13, "speed_km_per_s": 2.7, "lifetime_ps": 42, "percent_of_heat": 4.4}, {"branch": 1, "at": "q = (1/11, 0, 0)", "equivalent_wavevectors": 4, "frequency_cm-1": 9, "speed_km_per_s": 1.8, "lifetime_ps": 88, "percent_of_heat": 4.1}, {"branch": 3, "at": "q = (1/11, 0, 1/5)", "equivalent_wavevectors": 8, "frequency_cm-1": 21, "speed_km_per_s": 2.6, "lifetime_ps": 19, "percent_of_heat": 3.4}, {"branch": 1, "at": "q = (1/11, 0, 1/5)", "equivalent_wavevectors": 8, "frequency_cm-1": 9, "speed_km_per_s": 1.2, "lifetime_ps": 84, "percent_of_heat": 3.4}, {"branch": 2, "at": "q = (1/11, 0, 0)", "equivalent_wavevectors": 4, "frequency_cm-1": 9, "speed_km_per_s": 1.8, "lifetime_ps": 65, "percent_of_heat": 3.2}, {"branch": 2, "at": "q = (1/11, 0, 1/5)", "equivalent_wavevectors": 8, "frequency_cm-1": 14, "speed_km_per_s": 1.8, "lifetime_ps": 27, "percent_of_heat": 2.4}, {"branch": 3, "at": "q = (0, 0, 1/5)", "equivalent_wavevectors": 2, "frequency_cm-1": 14, "speed_km_per_s": 2.5, "lifetime_ps": 40, "percent_of_heat": 2.1}, {"branch": 2, "at": "q = (1/11, 1/11, 1/5)", "equivalent_wavevectors": 8, "frequency_cm-1": 13, "speed_km_per_s": 1.4, "lifetime_ps": 47, "percent_of_heat": 2.1}], "heat_capacity_weighted_anharmonic_linewidth_percent_of_frequency": 4.6, "that_linewidth_without_four_phonon_scattering_percent": 2.5, "cubic_forces_at_classical_thermal_displacements_percent_of_harmonic": 29, "four_phonon_percent_of_heat_carrying_phonons_scattering": 30, "tunnelling_percent_of_conductivity": 15}, "ground_state": {"method": "r²SCAN+rVV10", "program": "dft", "energy_above_hull_meV_per_atom": 8, "magnetic_order": "none"}, "notes_on_the_results": {"notes": ["The conductivity would be 48% higher without four-phonon scattering, and 1% lower in the relaxation-time approximation.", "Our own correction for the longest sound waves, which phono3py's mesh samples poorly, gives 11% of the conductivity.", "The grains' walls are taken to scatter every phonon. The conductivity in grains includes 0.12 W/(m K) of tunnelling, which was calculated again with the walls' scattering added to the modes' widths. The values by axis within one grain include tunnelling.", "Tunnelling isn't calculated again for the mean values without four-phonon scattering and with one isotope of each element, but is held at 0.12 W/(m K).", "By the fitted force constants, the lowest optical mode at Γ is 29 cm⁻¹, moving the atoms mostly perpendicular to c, with 56% of its kinetic energy on Te (45% on Te2 and 10% on Te1), 34% on Ag and 10% on In; and the lowest mode of the waves that double the cell, at Z, is 19 cm⁻¹, moving the atoms mostly perpendicular to c, with 62% of its kinetic energy on Te (43% on Te1 and 19% on Te2) and 32% on In. Under 40 cm⁻¹ the fit can be off by tens of cm⁻¹, and can hide a weak instability. A mode can be low because its atoms are heavy, so these shares needn't show which atom is held most loosely.", "At 600 K its phonons are strongly damped. Heat then also shifts their frequencies, which is left out, and can change the value by a third or more.", "A separate calculation of its harmonic spectrum, by frozen waves, found no imaginary mode at its own wavevectors."]}, "run_times": {"this_property": ["Drawing of randomly displaced supercells: 1 s on 4 vCPUs (AMD EPYC).", "r²SCAN+rVV10 single point, 104 runs: from 11 s (42 atoms, 6 k-points) to 48 s (70 atoms, 2×2×2 k-mesh) on 16 vCPUs, summing to 41 min.", "r²SCAN DFPT permittivity and Born charges with their ground state (14 atoms, 75 k-points, 196-point k-mesh for the density and further k-points of its own for the field's response): 2.6 min on 16 vCPUs (AMD EPYC).", "phono3py and FourPhonon, phonon Boltzmann transport with three-phonon scattering and randomly sampled four-phonon processes, after a fit of force constants to given forces (14 atoms, 605 three-phonon q-points): 4.5 min on 16 vCPUs (AMD EPYC).", "Together these used 13 vCPU-hours."]}}